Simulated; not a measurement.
{"material": "amorphous B₅₀Si₃₆Al₈Ca₆ oxide", "nominal_atomic_percent": {"Al": 3.02, "B": 18.87, "Ca": 2.26, "O": 62.26, "Si": 13.58}, "how_its_cells_were_made": "The learned potential PET-MAD-S 1.6 cooled 6 melts of about 101 atoms (starting temperature 3900 to 4500 K) at 110 to 120 K/ps, with its pressure corrected to DFT's, to 45% of their starting temperature, and then to 300 K in a few ps. VASP, in r²SCAN+rVV10 without spin, then relaxed each glass's atoms and volume at 0 K. Springs kept the hot anions from pairing. So fast a quench leaves more disorder than a real glass has, and the composition may really crystallise or unmix.", "caution": "Some of these results are doubtful; see the notes after them.", "cells": 6, "density": {"method": "The volume that VASP's r²SCAN+rVV10 gave after the learned potential's quench.", "known_error": "It was 4% from the measured density (root mean square) in 45 oxide glasses and dense films.", "g_per_cm3": 2.14}, "thermal_conductivity": {"method": "Calculated by the harmonic theory of Allen and Feldman, in r²SCAN+rVV10 without spin, by our plane-wave PAW DFT code. That relaxed each cell's atoms again at its volume, to 0.003 eV/Å, and found its force constants by perturbation theory, at 500 eV and Γ. They were interpolated to 4×4×4 wavevectors, with the long-ranged forces of the Born charges. A mode's diffusivity sums its couplings to the others by the heat flux, and we gave that sum's delta function a Gaussian's standard deviation of 1.7 to 1.8 meV, which is four spacings of the lower half of the modes. The modes have Bose–Einstein statistics, and the structure is frozen at every temperature. Anharmonicity, the long free paths of sound waves, any electrons' heat and a film's interfaces are left out.", "known_error": "It usually reads low, and it failed its check on films. For about 55 bulk oxide glasses at room temperature, it gave a median 0.8 of the measured value, and 0.65 to 1.1 for eight in ten. About a quarter of those were measured as diffusivities, which we multiplied by our own heat capacities. For 19 oxide and nitride films the median was 0.8 too, but that range was 0.5 to 1.6, and it predicted the changes between one laboratory's films no better than assuming none. In–Zn and In–Ga–Zn oxides read 0.45 to 0.75, and no oxide of Hf or Zr could be checked. Other temperatures are nearly unchecked, and the cold values can be much lower still, as Si₃N₄'s was at 100 K.", "numerical_tests": "In tests on three to fourteen oxide cells each, other k-points, a higher cutoff or HSE06 moved the value at 300 K by under 2%. Twice the atoms moved Al₂O₃'s by 2%, and SiO₂'s by −1 ± 8%. VASP's force constants, with our own sum, agreed within 3% in two cells.", "cautions": ["Some of these results are doubtful; see the notes after them."], "at_300_k_w_per_m_k": 0.69, "its_standard_error_over_the_cells": 0.01, "by_cell_at_300_k_w_per_m_k": {"1": 0.663, "2": 0.656, "3": 0.704, "4": 0.658, "5": 0.716, "6": 0.742}, "thermal_diffusivity_at_300_k_mm2_per_s": 0.405, "by_temperature_w_per_m_k": {"100 K": 0.357, "150 K": 0.48, "200 K": 0.569, "250 K": 0.637, "300 K": 0.69, "400 K": 0.768, "500 K": 0.82, "600 K": 0.857}, "notes_on_the_results": {"cautions": ["In cells 2 and 3, some interpolated modes away from Γ are imaginary, and are left out."]}}, "minimum_thermal_conductivity": {"method": "Cahill and Pohl's formula, for comparison, with the speeds of sound from Voigt's averages of VASP's r²SCAN+rVV10 elastic constants. For those a learned potential proposed how the ions follow a strain.", "known_error": "For about 75 oxides and nitrides, the value at 300 K was a median 1.0 times the measured one, and 0.7 to 1.6 for eight in ten. Such cells' Young's moduli average about a fifth under the measured ones, so the speeds are probably a tenth low.", "longitudinal_and_transverse_speeds_km_per_s": [4.95, 2.93], "at_300_k_w_per_m_k": 0.95, "at_high_temperature_w_per_m_k": 1.1}, "thermodynamics": {"method": "Our harmonic sums over the same r²SCAN+rVV10 modes of our DFT code, at constant volume.", "known_error": "They weren't checked against measurements. They leave out anharmonicity, expansion, the glass transition and the configurational entropy.", "heat_capacity_j_per_g_k": {"100 K": 0.301, "150 K": 0.453, "200 K": 0.584, "250 K": 0.699, "300 K": 0.797, "400 K": 0.954, "500 K": 1.07, "600 K": 1.15}, "vibrational_entropy_at_300_k_j_per_k_and_mole_of_atoms": 14.0, "zero_point_energy_mev_per_atom": 114.0}, "vibrations": {"method": "Our sums over the same harmonic r²SCAN+rVV10 modes and Allen–Feldman diffusivities of our DFT code, with the cells pooled. A participation ratio is 1 where all atoms share a mode's energy equally.", "known_error": "They weren't checked against measurements. In four cells of various glasses, VASP's wavenumbers agreed within about 5 cm⁻¹ (root mean square). So small a cell describes the lowest band poorly, and overstates a localised mode's participation ratio.", "columns": ["per cent of the modes", "their mean diffusivity in mm²/s", "per cent of the conductivity at 300 K", "their mean participation ratio at Γ", "per cent of the infrared intensity at Γ, by the Born charges of every cell"], "by_wavenumber_per_cm": {"0 to 100": [7.2, 0.729, 22.8, 0.4, 0.1], "100 to 200": [11.7, 0.528, 26.1, 0.38, 0.6], "200 to 300": [10.5, 0.432, 17.8, 0.4, 1.2], "300 to 400": [9.7, 0.36, 12.2, 0.4, 2.5], "400 to 500": [8.8, 0.295, 8.0, 0.41, 4.5], "500 to 600": [6.7, 0.222, 3.8, 0.33, 3.3], "600 to 700": [8.0, 0.214, 3.5, 0.26, 4.5], "700 to 800": [6.7, 0.237, 2.6, 0.28, 4.7], "800 to 900": [4.7, 0.148, 0.9, 0.22, 5.0], "900 to 1000": [4.3, 0.137, 0.6, 0.19, 6.2], "1000 to 1100": [5.2, 0.142, 0.5, 0.15, 14.3], "1100 to 1200": [4.6, 0.164, 0.4, 0.13, 13.2], "1200 to 1300": [3.0, 0.147, 0.2, 0.1, 10.8], "1300 to 1400": [4.0, 0.212, 0.2, 0.12, 15.0], "1400 to 1500": [3.9, 0.308, 0.2, 0.12, 11.7], "1500 to 1600": [0.9, 0.179, 0.0, 0.05, 1.9], "1600 to 1700": [0.1, 0.045, 0.0, 0.02, 0.3], "2000 to 2100": [0.1, 0.029, 0.0, 0.02, 0.3]}}, "dielectric_response": {"method": "Perturbation theory in r²SCAN+rVV10 by our DFT code, on a shifted 2×2×2 mesh, with the ions' part from the harmonic modes at Γ. One soft mode can dominate that part in a cell, so these are medians over every cell.", "known_error": "These weren't themselves checked against measurements. In 356 oxide cells both constants were a median 2% above those of a method in VASP, whose static constant erred by about 25% against measured oxides. That one was 1.6 to 1.8 times too high for five of nine films with much La or Zr, and only 0.4 to 0.6 of the four highest measured constants, those of Nb₂O₅, SrTa₂O₆, LaLuO₃ and a bismuth borate.", "electronic_dielectric_constant": 2.21, "static_dielectric_constant": 4.57, "mean_born_charges_e": {"Al": 2.63, "B": 2.19, "Ca": 2.32, "O": -1.57, "Si": 3.21}}, "notes_on_the_results": {"caution": ["In these cells, as last relaxed in r²SCAN+rVV10 by our DFT code, boron has only two neighbours within 2 Å at 1 of 114 sites. The learned potential's fast quench often leaves such atoms, which a real glass needn't have. In r²SCAN+rVV10, cells with them typically have a harmonic mode at 1,800 to 2,100 cm⁻¹, which cells without them lack."]}, "run_times": ["r²SCAN+rVV10 relaxation, perturbation theory with a field and Allen–Feldman sums in our DFT code, 6 runs (100 to 101 atoms): 406 to 530 s each on 16 vCPUs (AMD EPYC)."]}